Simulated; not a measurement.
{"formula": "FrCmSe2", "space_group": "R-3m", "property": "band gap", "method": {"name": "HSE06, without phonons or spin–orbit coupling, but for the values that name the coupling", "program": "dft", "known_error": "We have no test on such magnets, and in our tests on four magnetic dioxides of actinides HSE06 missed the measured gap by 0.3 eV on average."}, "notes": ["Whether the gap is direct is judged in the zone of the magnetic cell, which is twice as large as the crystal's primitive cell and folds its bands.", "That is with the moments along c, and is only an estimate, since a magnet's band edges may be other states in the two methods.", "The remaining notes are on the crystal's structure and ground state.", "Nearly all the compounds of Cm and Fr from which the hull is built are copies of like elements' compounds, so a missing competing phase is likelier than usual.", "r²SCAN+rVV10 can choose the wrong magnetic order, or give one to a crystal that really has none."], "structure": {"cell": {"a": 4.308, "c": 25.478}, "sites": [["Fr", "3a", 0, 0, 0], ["Cm", "3b", 0, 0, 0.5], ["Se", "6c", 0, 0, 0.2285]], "relaxed_in": "r²SCAN+rVV10", "starting_structure": "a guess, made by putting other elements into another crystal's structure, with its cell estimated from like compounds, by learned potentials and a fit to DFT's volumes"}, "values": {"band_gap_eV": 2.58, "gap_type": "indirect", "least_direct_gap_eV": 2.64, "band_gap_with_spin_orbit_eV": 2.39}, "ground_state": {"method": "r²SCAN+rVV10", "program": "dft", "energy_above_hull_meV_per_atom": 0, "band_gap_eV": 2.1, "band_gap_with_spin_orbit_eV": 1.91, "magnetic_order": "antiferromagnetic"}, "notes_on_the_results": {"notes": ["The gap with spin–orbit coupling is HSE06's, less the 0.19 eV that the coupling takes from the gap in r²SCAN+rVV10 on this structure."]}, "run_times": {"this_property": ["HSE06 single point with band energies (8 atoms, 30 k-points, bands at 5 k-points, spin-polarised): 4.5 min on 32 vCPUs (AMD EPYC).", "PBEsol+U single point (8 atoms, 10 k-points, spin-polarised): 5 s on 4 vCPUs (AMD EPYC).", "HSE06 single point (8 atoms, 30 k-points, spin-polarised): 2.0 min on 16 vCPUs (AMD EPYC).", "Together these used 2.9 vCPU-hours."]}}